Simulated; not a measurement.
{"formula": "Nb3AsTe3", "space_group": "P6_3/m", "property": "phonon-limited electrical resistivity", "method": {"name": "Harmonic phonons and their coupling to the electrons by linear response in PBEsol, with spin–orbit coupling, and then the Boltzmann equation, whose result our own script scales to the converged plasma energy", "program": "dft", "known_error": "In our tests on 16 heavy metals it gave 0.6 to 1.3 times the measured resistivities, and typically 0.85 times."}, "notes": ["The mesh of phonons stands for a supercell 14 Å wide. The electrons' smearing of 0.4 eV, with which the phonons were calculated, can hide a weak charge-density wave. For the sums over the Fermi surface, the phonons and their coupling were interpolated onto a much denser mesh.", "The resistivity that is given without an axis is the inverse of the conductivity's mean over directions, the mean free path is a mean too, and the plasma energy a root mean square.", "In our tests on 19 superconductors, which were without spin–orbit coupling, λ in PBEsol missed the value inferred from experiment by a factor of 1.4 on average.", "It's in PBEsol since we don't run r²SCAN's linear response with spin–orbit coupling."], "caution": "Some of these results are doubtful; see the notes after them.", "values": {"resistivity_300K_microohm_cm": 95, "resistivity_by_axis_300K_microohm_cm": {"a": 160, "c": 54}, "resistivity_rise_300K_percent_per_K": 0.36, "resistivity_77K_microohm_cm": 15, "resistivity_of_8nm_wire_along_best_of_three_axes_300K_microohm_cm": 79, "current_weighted_mean_free_path_300K_nm": 5.9, "drude_lifetime_300K_fs": 18, "electronic_thermal_conductivity_by_wiedemann_franz_300K_W_per_m_K": 7.7, "plasma_energy_eV": 1.7, "plasma_energy_by_axis_eV": {"a": 1.3, "c": 2.3}, "root_mean_square_fermi_speed_1e6_m_per_s": 0.29, "states_of_both_spins_at_fermi_level_per_eV_per_atom": 0.3, "electron_phonon_coupling_lambda": 0.22, "transport_electron_phonon_coupling": 0.23, "phonon_energy_below_which_half_of_the_transport_coupling_lies_meV": 16, "phonon_energy_below_which_half_of_the_resistivity_at_77K_lies_meV": 13}, "structure": {"cell": {"a": 10.495, "c": 3.581}, "sites": [["Nb", "6h", 0.5043, 0.1256, 0.25], ["As", "2c", "1/3", "2/3", 0.25], ["Te", "6h", 0.3305, 0.2788, 0.25]], "relaxed_in": "r²SCAN", "starting_structure": "a calculated one from the Materials Project"}, "ground_state": {"method": "r²SCAN", "program": "dft", "energy_above_hull_meV_per_atom": 0, "magnetic_order": "none"}, "notes_on_the_results": {"notes": ["The values aren't for the structure given, but for the one to which it relaxes again in PBEsol without spin–orbit coupling, where its volume is 3.8% smaller.", "The density of states is averaged over much less than 0.1 eV, and a mean over that range differs from it.", "In μΩ cm, the resistivity is 1207 times the transport coupling, λ_tr, over the square of the plasma energy in eV, times 0.96 for how fully 300 K excites the phonons, and times 1.02 for the rest: the current favours the states that scatter least, and the bands change within kT of the Fermi level. The rise with temperature and the value at 77 K are by Ziman's formula, which at 77 K lay 10 to 80% above the full Boltzmann equation in our tests.", "The wire is a square one along c, the best of three directions at right angles, whose walls scatter every electron diffusely. Wires in other directions may differ: in our two tests on cubic metals, they gave up to 7% more in NiAl, and about twice as much in ReO₃.", "The mean free path isn't scaled to the converged plasma energy, and its convergence with the mesh for the Fermi surface wasn't checked. With an eighth of the points on the mesh for the Fermi surface, the resistivity comes out within 1%, and the wire's differs by 1%. The full mesh's density of states is within 3% of the converged one. The phonons' own mesh wasn't refined."]}, "run_times": {"this_property": ["PBEsol single point, 2 runs (14 atoms): 7 s (63 k-points) and 23 s (350 k-points) on 4 vCPUs.", "PBEsol relaxation (14 atoms, 176 k-points, 6 steps): 25 s on 4 vCPUs (AMD EPYC).", "PBEsol+SOC DFPT electron–phonon coupling with its ground state, Boltzmann resistivity and Eliashberg equations (14 atoms, 128 k-points, 16-point q-mesh, 3,456-point fine k- and q-mesh): 74 min on 60 vCPUs (Intel Xeon).", "Together these used 74 vCPU-hours."]}}